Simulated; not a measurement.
{"material": "amorphous Ge₂Sb₂Se₄Te", "nominal_atomic_percent": {"Ge": 22.22, "Sb": 22.22, "Se": 44.44, "Te": 11.11}, "how_its_cells_were_made": "A learned potential (a NEP) cooled 6 melts of about 99 atoms (starting temperature 1200 K) at 0.7 K/ps, under 0.3 GPa, and another, PET-MAD, annealed them. VASP, in r²SCAN+rVV10 without spin, then relaxed each glass's atoms and volume at 0 K. The melts were cooled under a load, which was chosen to bring six trial glasses near their measured densities. So fast a quench leaves more disorder than a real glass has, and the composition may really crystallise or unmix.", "cell": "Number 3 of 6. One cell's values scatter about the glass's.", "atoms_in_the_cell": {"Ge": 22, "Sb": 22, "Se": 44, "Te": 11}, "structure": {"method": "A learned potential's quench, last relaxed in r²SCAN+rVV10 by our DFT code.", "cubic_cell_side_angstrom": 14.457, "positions_angstrom": {"Ge": [[12.21, 4.05, 3.67], [13.56, 6.79, 1.36], [2.94, 10.84, 9.4], [13.77, 12.18, 9.75], [9.11, 0.73, 9.07], [8.52, 10.51, 13.57], [10.67, 13.71, 5.4], [0.48, 11.65, 12.02], [10.02, 8.07, 8.21], [13.22, 0.0, 13.59], [0.52, 11.59, 6.72], [10.29, 3.27, 6.32], [2.58, 0.84, 3.3], [12.62, 11.03, 5.76], [2.71, 8.82, 13.23], [0.44, 5.69, 8.6], [2.87, 3.72, 0.92], [10.73, 12.56, 11.43], [6.35, 10.28, 11.13], [2.74, 7.63, 2.12], [6.01, 3.64, 13.2], [4.57, 12.68, 3.72]], "Sb": [[5.78, 7.07, 9.08], [8.29, 11.44, 4.22], [3.02, 0.68, 12.91], [7.96, 2.66, 2.46], [3.29, 8.24, 8.42], [7.12, 6.46, 13.0], [5.05, 5.49, 3.81], [9.27, 0.92, 13.74], [5.33, 0.18, 0.21], [7.68, 7.79, 5.35], [1.19, 3.42, 6.13], [7.09, 12.06, 6.76], [4.57, 0.11, 10.52], [12.43, 8.92, 0.09], [6.56, 8.11, 0.79], [11.27, 4.65, 9.22], [7.61, 3.78, 8.72], [3.5, 2.7, 9.8], [13.39, 6.14, 11.95], [14.19, 10.11, 3.12], [3.62, 0.09, 6.84], [12.8, 3.12, 0.46]], "Se": [[10.44, 2.41, 3.87], [8.29, 0.19, 1.58], [3.9, 6.06, 0.74], [11.76, 0.59, 0.88], [2.67, 12.95, 2.38], [8.71, 9.58, 11.43], [10.15, 12.26, 13.75], [2.91, 11.13, 12.03], [5.24, 2.64, 1.26], [3.31, 3.36, 12.91], [6.23, 5.77, 6.16], [8.13, 13.98, 5.03], [11.89, 10.75, 10.52], [0.18, 5.32, 14.27], [1.27, 6.07, 6.44], [8.74, 13.11, 10.18], [14.07, 2.97, 2.75], [12.16, 0.04, 11.43], [9.0, 9.21, 1.04], [9.31, 6.22, 9.87], [4.97, 0.54, 4.17], [11.54, 5.89, 2.32], [6.27, 11.49, 2.6], [1.51, 10.08, 5.04], [14.4, 12.51, 14.21], [5.37, 7.9, 11.59], [0.67, 6.96, 3.14], [2.71, 9.74, 1.08], [0.19, 1.88, 13.51], [6.22, 11.02, 13.57], [12.51, 4.36, 5.96], [6.73, 0.93, 12.64], [12.81, 6.84, 9.02], [12.32, 9.0, 4.52], [4.05, 7.84, 4.11], [10.54, 11.68, 6.82], [9.19, 2.65, 10.5], [0.54, 10.1, 8.93], [11.26, 7.13, 13.09], [12.2, 3.87, 11.5], [7.13, 1.23, 7.89], [5.68, 4.21, 10.45], [9.93, 6.85, 6.0], [1.45, 0.23, 5.52]], "Te": [[0.05, 3.12, 8.72], [3.98, 3.1, 7.0], [4.35, 11.5, 6.1], [2.01, 14.22, 9.25], [11.25, 0.94, 7.58], [2.19, 6.49, 10.35], [14.44, 9.08, 12.54], [7.42, 9.22, 8.05], [12.93, 12.64, 3.64], [7.6, 6.13, 2.67], [9.08, 3.7, 0.12]]}}, "density": {"method": "The volume that VASP's r²SCAN+rVV10 gave after the learned potential's quench.", "known_error": "It was about 4% under the measured density in 32 chalcogenide glasses and films.", "g_per_cm3": 5.03}, "thermal_conductivity": {"method": "Calculated by the harmonic theory of Allen and Feldman, in r²SCAN+rVV10 without spin, by our plane-wave PAW DFT code. That relaxed the cell's atoms again at its volume, to 0.003 eV/Å, and found its force constants by perturbation theory, at 300 eV and Γ. They were interpolated to 4×4×4 wavevectors, with the long-ranged forces of the Born charges. A mode's diffusivity sums its couplings to the others by the heat flux, and we gave that sum's delta function a Gaussian's standard deviation of 0.35 meV, which is four spacings of the lower half of the modes. The modes have Bose–Einstein statistics, and the structure is frozen at every temperature. Anharmonicity, the long free paths of sound waves, any electrons' heat and a film's interfaces are left out.", "known_error": "It usually reads low, and it failed its check on changes. For about 35 chalcogenide glasses and films at room temperature, it gave a median of about 0.75 of the measured value, and 0.6 to 1.15 for eight in ten. Most bulk selenides read about 0.7, as did Ge₂Sb₂Te₅, the best-measured film, while one laboratory's films and two Te-rich glasses mostly read high. It followed the changes among bulk Ge–Ga–Se glasses, but among like tellurides it did worse than assuming none. Other temperatures are unchecked, and many such glasses soften or crystallise below 600 K.", "at_300_k_w_per_m_k": 0.146, "along_x_y_and_z_at_300_k_w_per_m_k": [0.153, 0.139, 0.145], "by_temperature_w_per_m_k": {"100 K": 0.134, "150 K": 0.141, "200 K": 0.144, "250 K": 0.145, "300 K": 0.146, "400 K": 0.147, "500 K": 0.147, "600 K": 0.147}}, "dielectric_response": {"method": "Perturbation theory in r²SCAN+rVV10 by our DFT code, on one shifted k-point, with the ions' part from the harmonic modes at Γ. One soft mode can dominate that part in a cell.", "known_error": "These weren't checked against measurements, and defect levels in a quenched cell's gap can inflate them. In 99 chalcogenide cells the electronic constant was a median 6% above that of a method in VASP, and the static one 9%. In this cell, the program warned that the k-points may be too few for this response.", "electronic_dielectric_constant": 11.5, "static_dielectric_constant": 23.8, "mean_born_charges_e": {"Ge": 2.26, "Sb": 2.42, "Se": -1.91, "Te": -1.7}}, "run_times": ["r²SCAN+rVV10 relaxation, perturbation theory with a field and Allen–Feldman sums in our DFT code (99 atoms): 1,167 s on 16 vCPUs (AMD EPYC)."]}